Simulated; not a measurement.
{"material": "amorphous Fe₇₉B₁₄W₇", "nominal_atomic_percent": {"B": 14.0, "Fe": 79.0, "W": 7.0}, "how_its_cells_were_made": "The learned potential PET-OMat-S 1.0 cooled 4 melts of about 100 atoms (starting temperature 2300 to 2600 K) at 64 to 71 K/ps, with its pressure corrected to DFT's, to 45% of their starting temperature, and then to 300 K in a few ps. VASP, in r²SCAN at one k-point, with collinear spin from a ferromagnetic start, then relaxed each glass's atoms and volume at 0 K. So fast a quench leaves more disorder than a real glass has, and the composition may really crystallise or unmix.", "cell": "Number 4 of 4. One cell's values scatter about the glass's.", "atoms_in_the_cell": {"B": 14, "Fe": 79, "W": 7}, "structure": {"method": "A learned potential's quench, relaxed in r²SCAN by VASP.", "cubic_cell_side_angstrom": 10.403, "positions_angstrom": {"B": [[8.0, 5.78, 9.68], [0.74, 6.47, 0.49], [5.49, 4.4, 3.78], [5.82, 1.63, 1.84], [1.4, 1.37, 4.71], [9.39, 10.01, 3.19], [4.58, 5.8, 1.29], [2.56, 9.13, 6.28], [4.28, 8.74, 3.64], [1.94, 5.57, 9.98], [1.95, 2.53, 0.34], [5.45, 8.21, 7.38], [2.89, 0.64, 2.56], [9.18, 7.43, 5.8]], "Fe": [[4.04, 6.72, 9.85], [9.39, 6.23, 7.76], [6.9, 7.83, 5.94], [3.58, 4.22, 0.07], [1.58, 5.99, 3.53], [5.35, 8.79, 9.39], [3.13, 10.23, 4.58], [4.16, 4.05, 5.33], [5.71, 2.44, 10.38], [3.58, 4.39, 2.82], [9.53, 3.13, 8.4], [3.31, 7.8, 7.76], [10.29, 9.56, 9.73], [10.15, 2.73, 0.6], [5.13, 3.56, 8.24], [6.24, 6.13, 2.5], [5.78, 3.92, 1.76], [4.88, 0.12, 2.84], [9.56, 0.44, 1.33], [4.03, 6.74, 3.32], [5.93, 5.23, 9.99], [0.72, 4.78, 7.07], [9.28, 0.75, 7.19], [5.73, 6.07, 4.89], [5.71, 0.74, 8.97], [7.15, 7.27, 8.34], [10.32, 8.06, 3.95], [7.27, 2.26, 7.77], [2.81, 9.01, 2.2], [7.42, 4.7, 8.01], [9.71, 1.65, 4.13], [8.32, 1.24, 9.73], [1.45, 3.68, 9.11], [9.31, 7.33, 10.15], [5.69, 10.18, 5.07], [2.9, 3.34, 7.16], [7.83, 5.75, 6.03], [8.19, 6.85, 3.93], [8.16, 5.27, 1.37], [4.83, 8.14, 1.4], [2.6, 6.62, 1.37], [0.63, 1.36, 9.2], [1.49, 4.39, 1.37], [5.05, 1.71, 6.5], [2.58, 1.02, 6.54], [5.24, 6.01, 7.29], [0.97, 7.47, 6.48], [7.93, 9.31, 9.57], [0.67, 10.03, 5.66], [7.78, 3.61, 10.08], [1.38, 2.21, 2.54], [2.22, 8.09, 4.41], [10.09, 6.3, 2.19], [6.86, 7.33, 0.4], [6.38, 3.76, 5.98], [10.0, 4.03, 2.94], [0.61, 2.22, 6.61], [7.48, 1.58, 5.35], [3.39, 2.06, 4.19], [3.7, 2.28, 1.58], [10.02, 4.98, 10.03], [1.51, 9.73, 7.97], [2.77, 5.93, 5.71], [6.64, 10.22, 0.92], [0.99, 10.27, 3.23], [4.39, 8.06, 5.58], [4.22, 0.17, 0.56], [7.4, 0.37, 3.13], [9.01, 3.48, 6.04], [9.41, 8.66, 7.58], [5.68, 2.35, 3.81], [0.66, 8.42, 1.38], [2.89, 5.49, 8.09], [4.19, 9.98, 7.43], [10.1, 5.65, 4.96], [6.3, 8.37, 3.52], [1.11, 7.29, 9.0], [2.73, 8.89, 10.02], [1.71, 0.45, 0.79]], "W": [[7.92, 2.42, 1.9], [3.28, 1.62, 9.07], [8.49, 9.54, 5.13], [6.95, 10.01, 7.31], [8.41, 8.44, 1.99], [1.47, 3.67, 4.74], [7.72, 4.24, 3.86]]}}, "density": {"method": "The volume that VASP's r²SCAN gave after the learned potential's quench.", "known_error": "Against 31 measured amorphous metals it was 3% high on average, and its root-mean-square error in a change was 9%.", "g_per_cm3": 8.63}}